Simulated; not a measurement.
{"formula": "Bi6GeTe10", "space_group": "R-3m", "property": "phonon spectrum", "method": {"name": "harmonic phonons by finite displacements in r²SCAN+rVV10", "program": "The DFT code for the forces and phonopy 4.13 for the dynamical matrices, with our own scripts for the force constants, their interpolation and the sums", "known_error": "In our tests of r²SCAN on insulators without moments, the highest optical frequency at Γ, without any longitudinal shift, was typically 1.3% from the measured one (91 crystals) and the entropy at 298 K 1.2% (62), with nine in ten within about 6 and 4%, but one soft polar mode was 30% too low. Those tests had phonopy's usual interpolation, and not this one, which hasn't been tested against measurement. It's least sure for the softest sound waves, which it can make too stiff or too soft, and so for the displacements, above all in layers, chains or molecules."}, "notes": ["The force constants are from frozen waves at 4 distinct wavevectors, on a superlattice that is at least 8 Å across.", "The LO–TO splitting is from Born charges and ε∞ found by perturbation theory with r²SCAN.", "The optical frequencies at Γ are without the shift of the longitudinal modes.", "The sums over the modes are given whether or not the crystal survives to each temperature, and leave out anharmonicity and thermal expansion.", "An instability between the calculated wavevectors could be missed, as could a weak one to a uniform strain.", "The Debye temperature is that of a Debye spectrum with the same mean frequency, and can lie far from the usual one, which rests on the sound waves.", "Wavevectors q are in the reciprocal axes of the conventional cell.", "The vibrations are calculated without spin–orbit coupling, which can shift them with such heavy atoms.", "The remaining notes are on the crystal's structure and ground state.", "Without spin–orbit coupling, the gap in r²SCAN+rVV10 of a compound of Pb, Bi or Po can be far wider than the real one, as it is in PbTe and Bi₂Te₃.", "With spin–orbit coupling a gap in r²SCAN+rVV10 is usually too narrow, so it needn't be nearer the real one than the gap without."], "caution": "Some of these results are doubtful; see the notes after them.", "values": {"has_imaginary_modes": null, "highest_frequency_cm-1": 152, "optical_frequencies_at_gamma_cm-1": [9, 9, 13, 13, 18, 19, 28, 28, 31, 31, 37, 37, 38, 38, 43, 57, 60, 60, 60, 71, 71, 76, 76, 86, 96, 96, 103, 103, 104, 104, 106, 106, 107, 107, 110, 110, 111, 111, 112, 116, 118, 134, 144, 146, 147, 148, 148, 151], "highest_longitudinal_frequency_at_gamma_cm-1": 152, "frequencies_at_zone_boundary_cm-1": {"q = (0, 0, 3/2)": [6, 6, 8, 8, 10, 10, 13, 13, 22, 28, 28, 31, 31, 37, 37, 38, 38, 43, 58, 60, 60, 60, 70, 70, 76, 76, 88, 96, 96, 103, 103, 104, 104, 106, 106, 108, 108, 109, 109, 111, 111, 116, 118, 118, 143, 145, 146, 147, 147, 148, 152], "q = (1/2, 0, 1/2)": [27, 29, 31, 33, 37, 38, 44, 44, 49, 50, 52, 52, 52, 57, 57, 58, 62, 66, 70, 71, 72, 76, 78, 79, 86, 87, 87, 89, 94, 98, 100, 100, 101, 101, 103, 104, 104, 104, 104, 107, 108, 110, 110, 111, 112, 121, 122, 127, 133, 133, 140], "q = (0, 1/2, 1)": [27, 29, 31, 33, 37, 38, 44, 44, 50, 50, 51, 51, 53, 57, 57, 58, 62, 66, 71, 71, 72, 76, 77, 80, 86, 86, 87, 89, 94, 98, 100, 100, 101, 102, 103, 104, 104, 104, 105, 107, 109, 109, 111, 111, 112, 121, 122, 127, 133, 133, 140]}, "dispersion_cm-1": {"(ζ, 0, 0)": {"ζ = 0": [0, 0, 0, 9, 12, 13, 13, 18, 19, 28, 28, 31, 37, 37, 38, 38, 43, 57, 58, 60, 60, 60, 71, 76, 76, 86, 96, 96, 101, 103, 104, 104, 106, 106, 107, 107, 110, 110, 111, 111, 112, 116, 118, 128, 134, 145, 146, 147, 148, 148, 151], "ζ = 3/4*": [31, 33, 35, 38, 38, 39, 39, 40, 43, 43, 44, 45, 57, 57, 59, 59, 60, 64, 65, 70, 71, 83, 83, 84, 88, 91, 96, 96, 97, 98, 98, 99, 100, 100, 101, 101, 102, 109, 111, 113, 114, 116, 118, 120, 128, 129, 131, 133, 135, 137, 148], "ζ = 3/2": [27, 29, 31, 33, 37, 38, 44, 44, 50, 50, 51, 51, 53, 57, 57, 58, 62, 66, 71, 71, 72, 76, 77, 80, 86, 86, 87, 89, 94, 98, 100, 100, 101, 102, 103, 104, 104, 104, 105, 107, 109, 109, 111, 111, 112, 121, 122, 127, 133, 133, 140]}, "(ζ, ζ, 0)": {"ζ = 0": [0, 0, 0, 9, 12, 13, 13, 18, 19, 28, 28, 31, 37, 37, 38, 38, 43, 57, 58, 60, 60, 60, 71, 76, 76, 86, 96, 96, 101, 103, 104, 104, 106, 106, 107, 107, 110, 110, 111, 111, 112, 116, 118, 128, 134, 145, 146, 147, 148, 148, 151], "ζ = 1/3*": [42, 42, 42, 44, 44, 44, 49, 49, 52, 52, 52, 52, 64, 65, 65, 66, 66, 79, 79, 81, 81, 86, 89, 91, 91, 91, 91, 93, 93, 93, 93, 95, 95, 100, 100, 100, 100, 100, 102, 102, 105, 105, 106, 106, 106, 117, 117, 118, 118, 118, 118], "ζ = 1/2": [27, 29, 31, 33, 37, 38, 44, 44, 50, 50, 51, 51, 53, 57, 57, 58, 62, 66, 71, 71, 72, 76, 77, 80, 86, 86, 87, 89, 94, 98, 100, 100, 101, 102, 103, 104, 104, 104, 105, 107, 109, 109, 111, 111, 112, 121, 122, 127, 133, 133, 140]}, "(0, 0, ζ)": {"ζ = 0": [0, 0, 0, 9, 9, 13, 13, 18, 19, 28, 28, 31, 31, 37, 37, 38, 38, 43, 57, 60, 60, 60, 71, 71, 76, 76, 88, 96, 96, 103, 103, 104, 104, 106, 106, 107, 107, 110, 110, 111, 111, 116, 118, 118, 144, 146, 146, 147, 148, 148, 152], "ζ = 3/4*": [4, 4, 5, 8, 8, 13, 13, 15, 21, 28, 28, 31, 31, 37, 37, 38, 38, 43, 57, 60, 60, 60, 70, 70, 76, 76, 88, 96, 96, 103, 103, 104, 104, 106, 106, 108, 108, 109, 109, 111, 111, 116, 118, 118, 144, 146, 146, 147, 147, 148, 152], "ζ = 3/2": [6, 6, 8, 8, 10, 10, 13, 13, 22, 28, 28, 31, 31, 37, 37, 38, 38, 43, 58, 60, 60, 60, 70, 70, 76, 76, 88, 96, 96, 103, 103, 104, 104, 106, 106, 108, 108, 109, 109, 111, 111, 116, 118, 118, 143, 145, 146, 147, 147, 148, 152]}}, "density_of_states": {"bin_width_cm-1": 10, "percent_of_modes": [0, 0, 1, 8, 12, 8, 6, 6, 8, 14, 16, 7, 6, 4, 2, 0]}, "mean_frequency_cm-1": 83, "mean_frequency_by_element_cm-1": {"Bi": 69, "Ge": 83, "Te": 92}, "debye_temperature_of_the_mean_frequency_K": 160, "widest_gap_cm-1": 0, "zero_point_energy_meV_per_atom": 15.5, "vibrational_free_energy_meV_per_atom": {"50 K": 13, "100 K": 4, "200 K": -30, "298 K": -76, "600 K": -263, "1000 K": -571}, "vibrational_entropy_J_per_K_mol_atoms": {"50 K": 10.9, "100 K": 24.2, "200 K": 40.3, "298 K": 50.0, "600 K": 67.3, "1000 K": 80.0}, "isochoric_heat_capacity_J_per_K_mol_atoms": {"50 K": 15.8, "100 K": 21.9, "200 K": 24.1, "298 K": 24.6, "600 K": 24.8, "1000 K": 24.9}, "isochoric_specific_heat_at_298_K_J_per_g_K": 0.16, "mean_on_site_force_constant_N_per_m": {"Bi": 73, "Ge": 34, "Te": 68}, "rms_displacement_along_one_axis_at_298_K_Å": null, "rms_displacement_along_one_axis_at_0_K_Å": null, "rms_displacement_by_axis_at_298_K_Å": null}, "measured": ["Measured: standard entropy 865.6 J/(mol K) (polycrystal, 298 K, EMF of concentration cells)."], "structure": {"cell": {"a": 4.37, "c": 104.721}, "sites": [["Ge", "3a", 0, 0, 0], ["Bi", "6c", 0, 0, 0.2365], ["Bi", "6c", 0, 0, 0.2979], ["Bi", "6c", 0, 0, 0.4693], ["Te", "6c", 0, 0, 0.0519], ["Te", "6c", 0, 0, 0.1164], ["Te", "6c", 0, 0, 0.1809], ["Te", "6c", 0, 0, 0.349], ["Te", "6c", 0, 0, 0.4137]], "relaxed_in": "r²SCAN+rVV10", "starting_structure": "a guess, made by putting other elements into a known structure and scaling its cell"}, "ground_state": {"method": "r²SCAN+rVV10", "program": "dft", "energy_above_hull_meV_per_atom": 7, "magnetic_order": "none"}, "notes_on_the_results": {"notes": ["Those differ slightly, which adds to the error of any difference between the runs, and can by itself fail a check.", "For the interpolation, each force constant, apart from the dipoles' part, which is summed by Ewald's method, is shared among its pair's periodic images, with weights that fall as the seventh power of their distance, and the shares are then adjusted to meet Born and Huang's conditions of rotational invariance and zero stress. That leaves the modes at the superlattice's own wavevectors as they were calculated.", "The mode of 6 cm⁻¹ at q = (0, 0, 3/2) is within the calculation's noise of zero, and so might be imaginary.", "The zone's boundary is listed only where a wave doubles the cell. The softest mode there has 53% of its kinetic energy on Bi, 33% on Te and 13% on Ge, and moves the atoms mostly perpendicular to c. Ge moves furthest.", "The spectrum has no gap wider than 6 cm⁻¹.", "A mode at Γ or on the zone's boundary is too soft, beside the calculation's noise, to be sure of its frequency or that it's real, so the displacements are unsettled and may be far off, and the sums at 50 to 200 K are less sure than the rest.", "The dispersion's lines are in the reciprocal axes of the conventional cell, and run from Γ up to the wave that doubles the primitive cell. A point with * is interpolated, which is least sure for the lowest branches, and can make a real mode imaginary, or an imaginary one real. At ζ = 0 the longitudinal modes have their shift for that direction. On a superlattice under 10 Å across, a low mode with * can be off by half or more, as one was in our test of HfVGe."]}, "run_times": {"this_property": ["r²SCAN+rVV10 single point, 64 runs: from 22 s (17 atoms, 200 k-points) to 9.7 min (34 atoms, 100 k-points) on 16 vCPUs, summing to 2.8 h.", "r²SCAN DFPT permittivity and Born charges with their ground state (17 atoms, 100 k-points, 240-point k-mesh for the field's response in a reduced basis): 28 min on 16 vCPUs (Intel Xeon).", "r²SCAN DFPT permittivity and Born charges with their ground state (17 atoms, 361 k-points, further k-points of its own for the field's response): 4.8 min on 16 vCPUs (AMD EPYC).", "phonopy, phonon spectrum and thermal properties from given force constants (17 atoms): 3 s on 4 vCPUs (AMD EPYC).", "phonopy, phonon spectrum and thermal properties from given force constants (17 atoms): 45 s on 1 vCPU (Intel Xeon).", "phonopy, phonon density of states from given force constants (17 atoms): 13 s on 1 vCPU (Intel Xeon).", "phonopy, phonon dispersion from given force constants (17 atoms): 1 s on 1 vCPU (Intel Xeon).", "Together these used 54 vCPU-hours."]}}